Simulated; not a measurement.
{"formula": "Rh2Al8Ge", "space_group": "C2/m", "property": "electric field gradients and quadrupole couplings", "method": {"name": "r²SCAN", "program": "dft", "known_error": "In our tests on 74 crystals, 83 quadrupole couplings of various elements lay typically 10% from the measured ones, and within 25% four times in five, though small ones can be far off."}, "notes": ["The gradients are for atoms at rest. Vzz is the tensor's principal value of largest size. A coupling is the size of eQVzz/h, for the isotope's tabulated quadrupole moment Q (Stone, IAEA, INDC(NDS)-0833, 2021). A site's number counts its element's sites in the structure's order."], "caution": "Some of these results are doubtful; see the notes after them.", "structure": {"cell": {"a": 6.954, "b": 14.092, "c": 4.721, "beta": 132.53}, "sites": [["Rh", "4g", 0, 0.3431, 0], ["Al", "4h", 0, 0.1041, 0.5], ["Al", "4i", 0.4455, 0, 0.6963], ["Al", "8j", 0.2468, 0.3145, 0.75], ["Ge", "2a", 0, 0, 0]], "relaxed_in": "r²SCAN", "starting_structure": "a calculated one from the Alexandria database"}, "values": {"sites": {"Rh": {"Vzz_1e21_V_per_m2": -2.87, "asymmetry": 0.44}, "Al1": {"Vzz_1e21_V_per_m2": -2.81, "asymmetry": 0.38, "Vzz_axis": "at 16° to its shortest bond (to Rh)", "isotope": "27Al", "quadrupole_coupling_size_MHz": 9.94, "highest_NQR_line_MHz": 2.9}, "Al2": {"Vzz_1e21_V_per_m2": 4.25, "asymmetry": 0.51, "Vzz_axis": "at 81° to its shortest bond (to Al)", "isotope": "27Al", "quadrupole_coupling_size_MHz": 15.1, "highest_NQR_line_MHz": 4.33}, "Al3": {"Vzz_1e21_V_per_m2": 2.75, "asymmetry": 0.94, "Vzz_axis": "at 68° to its shortest bond (to Al)", "isotope": "27Al", "quadrupole_coupling_size_MHz": 9.75, "highest_NQR_line_MHz": 2.6}, "Ge": {"Vzz_1e21_V_per_m2": -5.98, "asymmetry": 0.92, "isotope": "73Ge", "quadrupole_coupling_size_MHz": 28.4, "highest_NQR_line_MHz": 4.39}}}, "ground_state": {"method": "r²SCAN", "program": "dft", "energy_above_hull_meV_per_atom": 80, "magnetic_order": "none"}, "notes_on_the_results": {"notes": ["By Löwdin's projections, Al1's p orbital along the axis of Vzz holds 0.78 electrons, and the two across it 0.60 each on average; Al2's p orbital along the axis of Vzz holds 0.55 electrons, and the two across it 0.77 each on average; Al3's p orbital along the axis of Vzz holds 0.60 electrons, and the two across it 0.76 each on average. These counts move charge from anions to cations, so they compare only between sites with like neighbours, and to about 0.03 electron. In our tests such counts followed large changes of a gradient, but not always those of about 10%.", "At Rh and Ge, a coarser mesh of k-points may change the gradient by up to a quarter, or by 0.04 × 10²¹ V/m² where it is small.", "Where the asymmetry is near 1, Vzz's sign and axis say little."]}, "run_times": {"this_property": ["r²SCAN single point with electric field gradients, 2 runs (11 atoms): 8 s (540 k-points) and 13 s (1,080 k-points) on 16 vCPUs (AMD EPYC).", "r²SCAN single point (11 atoms, 540 k-points): 11 s on 16 vCPUs (AMD EPYC).", "Together these used 8.5 vCPU-minutes."]}}